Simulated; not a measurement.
{"formula": "Mg2HgZnS4", "space_group": "I-42m", "property": "surface energy and band edges", "of": {"face": "(1 0 2)", "termination": "Mg2HgZnS4, with Mg2HgZnS4 at 1.99 Å beneath it as cut"}, "method": {"name": "r²SCAN on a slab, with HSE06 for the band edges that are marked so", "program": "dft", "known_error": "In our tests on ten faces, ionisation energies were on average 0.4 eV off in HSE06 and 0.8 in r²SCAN, and up to 1.1 and 1.7 too low (MgO), and seven faces' affinities 0.3 and 0.4 eV off on average, and up to 0.9 and 1.2; the surface energy is untested."}, "notes": ["Those differ slightly, which adds to the error of any difference between the runs, and can by itself fail a check.", "The cut breaks 4.4 Mg–S (2.45 Å), 2.2 Hg–S (2.57 Å) and 2.2 Zn–S (2.34 Å) bonds per nm², for the two new faces together.", "The slab is bare and stoichiometric. A learned potential (PET-OMat) chose its cut and starting positions, from which r²SCAN relaxed it, with its middle held. A reconstruction may have been missed.", "The values leave out spin–orbit coupling.", "The remaining notes are on the crystal's structure and ground state.", "The gap in r²SCAN is typically 20 to 30% too narrow, by our tests."], "structure": {"cell": {"a": 5.691, "c": 11.155}, "sites": [["Mg", "4d", 0, 0.5, 0.25], ["Hg", "2a", 0, 0, 0], ["Zn", "2b", 0, 0, 0.5], ["S", "8i", 0.2326, 0.2326, 0.374]], "relaxed_in": "r²SCAN", "starting_structure": "a calculated one from the Alexandria database", "slab": {"atoms": 72, "thickness_A": 17.9, "surface_cell": {"a": 5.69, "b": 15.94, "gamma": 90.0}}}, "values": {"surface_energy_J_per_m2": 0.53, "ionisation_energy_eV": 6.46, "electron_affinity_eV": 4.28, "ionisation_energy_hse06_eV": 6.87, "electron_affinity_hse06_eV": 4.08, "gap_at_face_eV": 2.18, "tensile_surface_stress_averaged_over_directions_N_per_m": 0.1, "outer_atoms_move_out_from_slab_middle_A": {"S": 0.12, "Zn": -0.46, "Mg": -0.4, "Hg": -0.44}}, "ground_state": {"method": "r²SCAN", "program": "dft", "energy_above_hull_meV_per_atom": 29, "magnetic_order": "none"}, "run_times": {"this_property": ["The learned potential PET-OMat, first guess at the structure, which DFT may not use (8 atoms): 10 s on 4 vCPUs (AMD EPYC).", "The learned potential PET-OMat, screening and relaxations of candidate slabs, 3 runs (at most 128 atoms): from 66 s (1 face) to 6.0 min (13 faces) on 16 vCPUs, summing to 8.4 min.", "r²SCAN relaxation in a fixed cell (48 atoms, 6 k-points, cell with vacuum, 5 steps): 71 s on 4 vCPUs (AMD EPYC 9R45).", "r²SCAN relaxation in a fixed cell, 3 runs (cell with vacuum): from 33 s (40 atoms, 9 k-points, 5 steps) to 56 s (72 atoms, 6 k-points, 5 steps) on 16 vCPUs (Intel Xeon), summing to 2.2 min.", "r²SCAN single point, 4 runs (cell with vacuum): from 25 s (24 atoms, 4 k-points) to 90 s (48 atoms, 8 k-points) on 4 vCPUs (Intel Xeon), summing to 3.8 min.", "r²SCAN single point, 7 runs: from 10 s (40 atoms, 9 k-points, cell with vacuum) to 2.5 min (64 atoms, 49 k-points, cell with vacuum) on 16 vCPUs, summing to 7.7 min.", "r²SCAN single point, 4 runs: from 4 s (8 atoms, 54 k-points) to 31 s (24 atoms, 9 k-points, cell with vacuum) on 4 vCPUs, summing to 63 s.", "r²SCAN single point with band energies, 3 runs (cell with vacuum): from 47 s (40 atoms, 9 k-points, bands at 13 k-points) to 2.3 min (64 atoms, 9 k-points, bands at 16 k-points) on 16 vCPUs, summing to 4.8 min.", "r²SCAN single point with band energies (8 atoms, 75 k-points, bands at 1 k-point): 7 s on 4 vCPUs (Intel Xeon).", "HSE06 single point, 4 runs: from 15 s (8 atoms, 75 k-points) to 92 s (48 atoms, 3 k-points, cell with vacuum) on 16 vCPUs, summing to 3.4 min.", "r²SCAN relaxation in a fixed cell (24 atoms, 9 k-points, cell with vacuum, 4 steps): 28 s on 4 vCPUs (AMD EPYC 9R45).", "r²SCAN relaxation in a fixed cell (48 atoms, 4 k-points, cell with vacuum, 4 steps): 9.3 min on 4 vCPUs (Intel Xeon Platinum 8488C).", "r²SCAN single point (48 atoms, 9 k-points, cell with vacuum): 3.0 min on 4 vCPUs (Intel Xeon 6975P-C).", "Together these used 8.4 vCPU-hours.", "These runs were for 3 cuts of its faces together."]}}